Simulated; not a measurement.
{"formula": "SrSc4Te6", "space_group": "Cmcm", "property": "orbital make-up of the electronic states", "method": {"name": "r²SCAN+rVV10, with Löwdin's projections of the states", "program": "our DFT code", "known_error": "In our tests on 61 crystals, our DFT code and VASP agreed within 0.05 eV on a centre and 1 point on a share nine times in ten, but another choice of orbitals often changes a share by 10 to 60% of itself, and typically moves a centre by 0.1 eV, or by 0.3 for an early metal's d and 0.7 for a metal's p."}, "notes": ["Our DFT code projects the states on free atoms' orbitals, made orthogonal by Löwdin's method, and our own script averages over energy, so counts and shares are approximate.", "A shell's centre is the mean energy of the middle 80% of its filled states, over all its element's atoms, and its marks are the means around their 10% and 90% points. Its count includes its share of the bonds, so a formally empty shell has one too.", "Energies are from the Fermi level, and states are counted down to −17 eV. A shell may have gaps between its marks, so its centre is a mean and needn't be a level. Weight in a distant band can pull a mark far out, and the centre too.", "Densities of states are of both spins, and are converged to about 5%, except beside narrow peaks and in dips. Those at the Fermi level are averaged over about 0.1 eV, so beside a steep edge they take in its tail.", "The rest of the states lies in shells that aren't named, such as most elements' outer s, or in no orbital, as between the atoms. Most metals' empty p shells aren't projected on, so their neighbours' counts and shares take in part of that weight.", "The empty d shell of Sr is projected on for the shares, and not for the counts.", "The d shells of Sr and Sc are wide enough to take in part of the neighbours' states, so their weight in the filled states and at the Fermi level can be too high.", "These states are calculated without spin–orbit coupling, which would split Te 5p."], "values": {"filled_shells": {"Sc 3d": {"electrons_per_atom": 1.8, "centre_eV": -3.02, "lower_mark_eV": null, "upper_mark_eV": -0.2}, "Te 5s": {"electrons_per_atom": 1.8, "centre_eV": -12.09, "lower_mark_eV": -12.9, "upper_mark_eV": -10.8}, "Te 5p": {"electrons_per_atom": 4.8, "centre_eV": -3.7, "lower_mark_eV": -5.4, "upper_mark_eV": -2.1}}, "states_at_the_fermi_level_per_eV_per_atom": 0.5, "mean_states_per_eV_per_atom_in_ranges_from_the_fermi_level": {"−1.5 to 0 eV": 0.16, "−0.3 to 0 eV": 0.39, "0 to 0.3 eV": 0.57, "0 to 1.5 eV": 1.43}, "shares_at_the_fermi_level_percent": {"Sc 3d": 84, "Te 5p": 8, "Sr 4d": 2, "the rest": 7}, "states_at_the_fermi_level_per_eV_per_atom_of_its_element": {"Sr 4d": 0.085, "Sc 3d": 1.14, "Te 5s": 0.004, "Te 5p": 0.069}}, "structure": {"cell": {"a": 4.208, "b": 13.749, "c": 21.651}, "sites": [["Sr", "4c", 0, 0.1577, 0.25], ["Sc", "8f", 0, 0.0924, 0.6255], ["Sc", "8f", 0, 0.3595, 0.5371], ["Te", "4a", 0, 0, 0], ["Te", "4c", 0, 0.8373, 0.25], ["Te", "8f", 0, 0.2692, 0.0864], ["Te", "8f", 0, 0.4555, 0.6562]], "relaxed_in": "r²SCAN+rVV10", "starting_structure": "a calculated one from the Alexandria database"}, "ground_state": {"method": "r²SCAN+rVV10", "program": "our DFT code", "energy_above_hull_meV_per_atom": 59, "magnetic_order": "none"}, "notes_on_the_results": {"notes": ["Part of Sc 3d lies far down, among the s bands, which pull its lower mark down to −7.6 eV, so that isn't given as a value.", "Within 1.5 eV of the Fermi level the density of states, per eV and atom and averaged over about 0.1 eV, is highest (2.48) at +1.35 eV. Within 1.5 eV of the Fermi level it is lowest (0.011) at −1.05 eV."]}, "run_times": {"this_property": ["Our DFT code, r²SCAN+rVV10 single point with density of states, 2 runs (22 atoms, 243 k-points, 768-point k-mesh for the density of states): 2.0 to 4.3 min each on 16 vCPUs.", "Of these, the runs added for the analysis of the shells (methods run: r²SCAN+rVV10) used 31 vCPU-minutes.", "Of these, the runs added for the analysis of the Fermi level (methods run: r²SCAN+rVV10) used 69 vCPU-minutes.", "A calculation may also rest on runs that weren't added for it."]}}